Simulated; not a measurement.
{"formula": "CuGeF6", "space_group": "P-1", "property": "infrared spectrum", "method": {"name": "r²SCAN, from the harmonic vibrations at Γ and the Born charges, with those charges from Berry phases, and with the electronic permittivity in HSE06", "program": "dft", "known_error": "In our tests of r²SCAN on 200 measured infrared and Raman lines of 41 crystals, half of the frequencies were within 1.6% and nine in ten within 7%, soft ones worst, but no intensity was compared with a measurement; none of those tests was on a magnet."}, "notes": ["In our tests HSE06's electronic permittivity was 5% below the measured one in MnO, and 7 to 25% below PBEsol+U's in four oxides.", "By symmetry, the optical modes are 9Ag, seen in Raman spectra alone; and 12Au, seen in infrared spectra alone.", "Only a few kinds of bond are examined in naming a mode's motion, so it may also stretch others.", "The lines are at their harmonic, transverse frequencies. Stability away from Γ wasn't calculated. Intensities are areas, averaged over directions and for a mole of the formula as it's written. A relative one has the largest as 100, and is null where symmetry forbids the line. Only the main shares of the kinetic energy are given.", "The remaining notes are on the crystal's structure and ground state.", "r²SCAN can choose the wrong magnetic order, or give one to a crystal that really has none."], "caution": "Some of these results are doubtful; see the notes after them.", "values": {"infrared_active_lines": 12, "strongest_line_cm-1": 565, "its_intensity_km_per_mol": 495, "total_intensity_km_per_mol": 2085, "highest_polar_longitudinal_frequency_cm-1": 725, "lines": [{"frequency_cm-1": 120, "symmetry": "Ag", "relative_intensity": null, "raman_active": true, "kinetic_energy": "F 100%"}, {"frequency_cm-1": 140, "symmetry": "Ag", "relative_intensity": null, "raman_active": true, "kinetic_energy": "F 100%"}, {"frequency_cm-1": 155, "symmetry": "Au", "relative_intensity": 19, "raman_active": false, "kinetic_energy": "Cu 67%, F 27%"}, {"frequency_cm-1": 181, "symmetry": "Au", "relative_intensity": 11, "raman_active": false, "kinetic_energy": "F 75%, Cu 24%"}, {"frequency_cm-1": 207, "symmetry": "Au", "relative_intensity": 11, "raman_active": false, "kinetic_energy": "F 78%, Cu 20%"}, {"frequency_cm-1": 212, "symmetry": "Ag", "relative_intensity": null, "raman_active": true, "kinetic_energy": "F 100%"}, {"frequency_cm-1": 214, "symmetry": "Au", "relative_intensity": 11, "raman_active": false, "kinetic_energy": "F 70%, Cu 25%"}, {"frequency_cm-1": 245, "symmetry": "Au", "relative_intensity": 17, "raman_active": false, "kinetic_energy": "F 58%, Cu 24%, Ge 19%"}, {"frequency_cm-1": 277, "symmetry": "Au", "relative_intensity": 35, "raman_active": false, "kinetic_energy": "F 73%, Ge 24%"}, {"frequency_cm-1": 315, "symmetry": "Au", "relative_intensity": 25, "raman_active": false, "kinetic_energy": "F 53%, Ge 42%"}, {"frequency_cm-1": 319, "symmetry": "Ag", "relative_intensity": null, "raman_active": true, "kinetic_energy": "F 100%"}, {"frequency_cm-1": 332, "symmetry": "Ag", "relative_intensity": null, "raman_active": true, "kinetic_energy": "F 100%"}, {"frequency_cm-1": 338, "symmetry": "Ag", "relative_intensity": null, "raman_active": true, "kinetic_energy": "F 100%"}, {"frequency_cm-1": 384, "symmetry": "Au", "relative_intensity": 14, "raman_active": false, "kinetic_energy": "F 37%, Ge 34%, Cu 29%"}, {"frequency_cm-1": 390, "symmetry": "Ag", "relative_intensity": null, "raman_active": true, "kinetic_energy": "F 100%", "motion": "stretches Ge–F"}, {"frequency_cm-1": 396, "symmetry": "Au", "relative_intensity": 29, "raman_active": false, "kinetic_energy": "F 46%, Ge 31%, Cu 23%"}, {"frequency_cm-1": 495, "symmetry": "Ag", "relative_intensity": null, "raman_active": true, "kinetic_energy": "F 100%", "motion": "stretches Ge–F"}, {"frequency_cm-1": 565, "symmetry": "Au", "relative_intensity": 100, "raman_active": false, "kinetic_energy": "F 86%", "motion": "stretches Ge–F"}, {"frequency_cm-1": 574, "symmetry": "Au", "relative_intensity": 84, "raman_active": false, "kinetic_energy": "F 88%", "motion": "stretches Ge–F"}, {"frequency_cm-1": 655, "symmetry": "Au", "relative_intensity": 66, "raman_active": false, "kinetic_energy": "F 72%, Ge 27%", "motion": "stretches Ge–F"}, {"frequency_cm-1": 658, "symmetry": "Ag", "relative_intensity": null, "raman_active": true, "kinetic_energy": "F 100%", "motion": "stretches Ge–F"}]}, "structure": {"cell": {"a": 4.829, "b": 4.955, "c": 5.164, "alpha": 63.11, "beta": 89.73, "gamma": 61.68}, "sites": [["Cu", "1a", 0, 0, 0], ["Ge", "1f", 0.5, 0, 0.5], ["F", "2i", 0.1356, 0.1262, 0.256], ["F", "2i", 0.2555, 0.1334, 0.7389], ["F", "2i", 0.4169, 0.4373, 0.2783]], "relaxed_in": "r²SCAN", "starting_structure": "a calculated one, made by putting other elements into a structure from the Materials Project or the Crystallography Open Database and relaxing it with the learned potential PET-OMat"}, "ground_state": {"method": "r²SCAN", "program": "dft", "energy_above_hull_meV_per_atom": 0, "magnetic_order": "antiferromagnetic"}, "notes_on_the_results": {"notes": ["The second strongest line, at 574 cm⁻¹, is 84% as strong as the strongest, so a small error could make them change places.", "The Born charges, as means over directions and each element's atoms, are 2.26 for Cu, 3.91 for Ge and −1.03 for F. A line's dipole needn't follow from the mean Born charges, since their principal values run from −1.88 to −0.60 for F.", "The remaining notes are on the crystal's structure and ground state.", "Without a U, the gap in r²SCAN of a compound with moments on an open d shell can be several times too narrow."]}, "run_times": {"this_property": ["r²SCAN finite-difference Γ-point phonons with their ground state (16 atoms, 126 k-points, spin-polarised): 4.5 min on 16 vCPUs (AMD EPYC).", "r²SCAN single point with Berry-phase polarisation, 25 runs (16 atoms, 280 k-points, spin-polarised): 15 to 53 s each on 16 vCPUs (AMD EPYC), summing to 16 min.", "HSE06 single point (16 atoms, 48 k-points, spin-polarised): 31 s on 16 vCPUs (AMD EPYC).", "HSE06 DFPT permittivity and Born charges with their ground state (16 atoms, 48 k-points, further k-points of its own for the field's response, spin-polarised): 5.0 min on 32 vCPUs (AMD EPYC).", "Together these used 8.1 vCPU-hours."]}}